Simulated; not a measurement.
{"formula": "Ti3FeCo2", "space_group": "P-3m1", "property": "magnetic moments under pressure", "method": {"name": "r²SCAN, from cells of slightly less and more volume with the shape and atoms relaxed, at 0 K", "program": "dft", "known_error": "In our tests of r²SCAN on three strongly magnetic metals, the net moment's fall with pressure was within 12% of the measured one in two of them, but three times too small in YFe₂, and in 29 crystals whose d ln m/d ln V was 1 or more, another meta-GGA found no magnetic order in half, and typically differed by a factor of two in the rest."}, "notes": ["The remaining notes are on the crystal's structure and ground state.", "r²SCAN can give a metal moments that are too large, or that the real one lacks, and can choose the wrong order."], "structure": {"cell": {"a": 4.218, "c": 10.336}, "sites": [["Ti", "2c", 0, 0, 0.2479], ["Ti", "2d", "1/3", "2/3", 0.0832], ["Ti", "2d", "1/3", "2/3", 0.5855], ["Fe", "2d", "1/3", "2/3", 0.8329], ["Co", "1a", 0, 0, 0], ["Co", "1b", 0, 0, 0.5], ["Co", "2d", "1/3", "2/3", 0.3347]], "relaxed_in": "r²SCAN", "starting_structure": "a calculated one from the Alexandria database"}, "values": {"log_moment_slope_with_log_volume": 2.98, "hydrostatic_bulk_modulus_GPa": 151}, "ground_state": {"method": "r²SCAN", "program": "dft", "energy_above_hull_meV_per_atom": 0, "magnetic_order": "ferrimagnetic"}, "notes_on_the_results": {"notes": ["With 2% less and more volume (steps of 0.02 in ln V), and the shape and atoms relaxed, in the same magnetic order, the pressure changes by +3.14 and −2.89 GPa, which is a bulk modulus of 151 GPa. Each 1% of volume changes a by 0.33% and c by 0.34%.", "The integral of the spin density's size, which is 1.10 μB per atom, changes by −6.07% when squeezed and by +5.84% when stretched, so d ln m/d ln V is 2.98. The net moment changes by +0.005 and −0.003 μB per formula unit."]}, "run_times": {"this_property": ["r²SCAN relaxation in a fixed cell, 5 runs (12 atoms, 576 k-points, spin-polarised): from 25 s (2 steps) to 33 s (3 steps) on 16 vCPUs, summing to 2.4 min."]}}